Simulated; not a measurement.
{"formula": "Tl3Pb2NpS6", "space_group": "C2/m", "property": "orbital make-up of the electronic states", "method": {"name": "r²SCAN+rVV10, with Löwdin's projections of the states", "program": "our DFT code", "known_error": "In our tests on 61 crystals, our DFT code and VASP agreed within 0.05 eV on a centre and 1 point on a share nine times in ten, but another choice of orbitals often changes a share by 10 to 60% of itself, and typically moves a centre by 0.1 eV, or by 0.3 for an early metal's d and 0.7 for a metal's p."}, "notes": ["Our DFT code projects the states on free atoms' orbitals, made orthogonal by Löwdin's method, and our own script averages over energy, so counts and shares are approximate.", "A shell's centre is the mean energy of the middle 80% of its filled states, over all its element's atoms, and its marks are the means around their 10% and 90% points. Its count includes its share of the bonds, so a formally empty shell has one too.", "Energies are from the valence-band top, and states are counted down to −12 eV, or −17 for Tl 6s, Tl 6p, Pb 6s, Pb 6p, Np 6d and S 3p. A shell may have gaps between its marks, so its centre is a mean and needn't be a level. Weight in a distant band can pull a mark far out, and the centre too.", "In reality the 5f states of Np are much changed by spin–orbit coupling and by correlation, which are left out, so their figures are only a rough guide.", "The shares of the highest filled and the lowest empty state are means over any states that are degenerate with them. Those within 0.3 eV can differ, since a flatter band nearby can outweigh that state.", "The rest of the states lies in shells that aren't named, such as most elements' outer s, or in no orbital, as between the atoms. Most metals' empty p shells aren't projected on, so their neighbours' counts and shares take in part of that weight.", "The d shell of Np is wide enough to take in part of the neighbours' states, so its weight in the filled states can be too high.", "These states are calculated without spin–orbit coupling, which would split Pb 6p and Tl 6p.", "The remaining notes are on the crystal's structure and ground state.", "A partly filled 5f shell has several states in r²SCAN, and a calculation can end in one that is up to 0.1 eV per atom above the lowest, with another gap and another ranking of the magnetic orders.", "The ground state's moments on neptunium are the spins alone, without the orbital moments that spin–orbit coupling brings. The real moments on neptunium, and their order, may be quite different, or they may vanish.", "r²SCAN puts the filled 5f levels of neptunium too high and the empty ones too low, so the real gap may be much wider than r²SCAN's.", "With spin–orbit coupling a gap in r²SCAN+rVV10 is usually too narrow, so it needn't be nearer the real one than the gap without.", "r²SCAN+rVV10 can choose the wrong magnetic order, or give one to a crystal that really has none."], "caution": "The crystal's structure or ground state is in some doubt; see the notes after the results.", "values": {"filled_shells": {"Tl 6s": {"electrons_per_atom": 1.9, "centre_eV": -4.09, "lower_mark_eV": -5.5, "upper_mark_eV": -0.7}, "Tl 6p": {"electrons_per_atom": 0.9, "centre_eV": null, "lower_mark_eV": null, "upper_mark_eV": -1.2}, "Pb 6s": {"electrons_per_atom": 1.9, "centre_eV": -6.58, "lower_mark_eV": -9.1, "upper_mark_eV": -0.8}, "Pb 6p": {"electrons_per_atom": 1.5, "centre_eV": null, "lower_mark_eV": null, "upper_mark_eV": -1.5}, "Np 6d": {"electrons_per_atom": 2.5, "centre_eV": null, "lower_mark_eV": null, "upper_mark_eV": -0.7}, "Np 5f": {"electrons_per_atom": 3.9, "centre_eV": -0.94, "lower_mark_eV": -2.1, "upper_mark_eV": -0.1}, "S 3p": {"electrons_per_atom": 4.5, "centre_eV": -2.07, "lower_mark_eV": -4.4, "upper_mark_eV": -0.7}}, "shares_within_0.3_eV_of_the_valence_band_top_percent": {"Np 5f": 43, "S 3p": 39, "Tl 6s": 6, "Pb 6s": 4, "Np 6d": 2, "Tl 6p": 2, "Pb 6p": 2, "the rest": 1}, "shares_within_0.3_eV_of_the_conduction_band_bottom_percent": {"Np 5f": 63, "S 3p": 27, "Tl 6p": 3, "Tl 6s": 2, "Pb 6p": 1, "Pb 6s": 1, "the rest": 3}, "shares_of_the_highest_filled_state_percent": {"S 3p": 42, "Np 5f": 42, "Tl 6s": 5, "Pb 6s": 4, "Tl 6p": 2, "Np 6d": 2, "Pb 6p": 1, "the rest": 1}, "shares_of_the_lowest_empty_state_percent": {"Np 5f": 58, "S 3p": 31, "Tl 6p": 4, "Tl 6s": 1, "Pb 6p": 1, "the rest": 4}}, "structure": {"cell": {"a": 7.261, "b": 12.418, "c": 7.58, "beta": 108.16}, "sites": [["Tl", "2a", 0, 0, 0], ["Tl", "4g", 0, 0.3285, 0], ["Pb", "4h", 0, 0.1643, 0.5], ["Np", "2d", 0, 0.5, 0.5], ["S", "4i", 0.2735, 0, 0.7205], ["S", "8j", 0.2166, 0.35, 0.7043]], "relaxed_in": "r²SCAN+rVV10", "starting_structure": "a calculated one from the Alexandria database"}, "ground_state": {"method": "r²SCAN+rVV10", "program": "our DFT code", "energy_above_hull_meV_per_atom": 22, "magnetic_order": "antiferromagnetic"}, "notes_on_the_results": {"notes": ["Part of Tl 6p lies far down, among the s bands, which pull its lower mark down to −12.1 eV, and can pull its centre too, which comes out at −4.32 eV, so neither is given as a value.", "Part of Pb 6p lies far down, among the s bands, which pull its lower mark down to −12.0 eV, and can pull its centre too, which comes out at −3.88 eV, so neither is given as a value.", "Part of Np 6d lies far down, among the s bands, which pull its lower mark down to −12.2 eV, and can pull its centre too, which comes out at −4.49 eV, so neither is given as a value.", "The remaining notes are on the crystal's structure and ground state.", "In its magnetic order, a distortion shifts atoms by up to 0.02 Å, which is averaged out in the structure that is given."]}, "run_times": {"this_property": ["Our DFT code, r²SCAN+rVV10 single point with density of states (24 atoms, 48 k-points, 320-point k-mesh for the density of states, spin-polarised): 7.5 min on 16 vCPUs (Intel Xeon)."]}}